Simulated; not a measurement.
{"formula": "Ca3Al2Si2", "space_group": "Immm", "property": "phonon-limited electrical resistivity", "method": {"name": "Harmonic phonons and their coupling to the electrons by linear response in r²SCAN, without spin–orbit coupling, and then the Boltzmann equation, whose result our own script scales to the converged plasma energy", "program": "dft", "known_error": "In our tests it gave 0.35 to 1.6 times the measured resistivities of 37 compounds, and typically 0.85 times."}, "notes": ["The mesh of phonons stands for a supercell 12 Å wide. The electrons' smearing of 0.4 eV, with which the phonons were calculated, can hide a weak charge-density wave. For the sums over the Fermi surface, the phonons and their coupling were interpolated onto a much denser mesh.", "The resistivity that is given without an axis is the inverse of the conductivity's mean over directions, the mean free path is a mean too, and the plasma energy a root mean square.", "In our tests on 20 superconductors, λ in r²SCAN was typically 1.5 times the value inferred from experiment."], "caution": "Some of these results are doubtful; see the notes after them.", "structure": {"cell": {"a": 4.084, "b": 4.547, "c": 18.457}, "sites": [["Ca", "2a", 0, 0, 0], ["Ca", "4j", 0.5, 0, 0.1864], ["Al", "4i", 0, 0, 0.4314], ["Si", "4j", 0.5, 0, 0.3562]], "relaxed_in": "r²SCAN", "starting_structure": "a measured one from the Crystallography Open Database"}, "values": {"resistivity_300K_microohm_cm": 42, "resistivity_by_axis_300K_microohm_cm": {"a": 26, "b": 33, "c": 300}, "resistivity_rise_300K_percent_per_K": 0.38, "resistivity_77K_microohm_cm": 5.5, "resistivity_of_8nm_wire_along_best_of_three_axes_300K_microohm_cm": 45, "current_weighted_mean_free_path_300K_nm": 9.6, "drude_lifetime_300K_fs": 17, "electronic_thermal_conductivity_by_wiedemann_franz_300K_W_per_m_K": 18, "plasma_energy_eV": 2.6, "plasma_energy_by_axis_eV": {"a": 3.2, "b": 3.1, "c": 0.97}, "root_mean_square_fermi_speed_1e6_m_per_s": 0.52, "states_of_both_spins_at_fermi_level_per_eV_per_atom": 0.24, "electron_phonon_coupling_lambda": 0.25, "transport_electron_phonon_coupling": 0.26, "phonon_energy_below_which_half_of_the_transport_coupling_lies_meV": 21, "phonon_energy_below_which_half_of_the_resistivity_at_77K_lies_meV": 16}, "ground_state": {"method": "r²SCAN", "program": "dft", "energy_above_hull_meV_per_atom": 6, "magnetic_order": "none"}, "notes_on_the_results": {"notes": ["In μΩ cm, the resistivity is 1207 times the transport coupling, λ_tr, over the square of the plasma energy in eV, times 0.93 for how fully 300 K excites the phonons, and times 0.98 for the rest: the current favours the states that scatter least, and the bands change within kT of the Fermi level. The rise with temperature and the value at 77 K are by Ziman's formula, which at 77 K lay 10 to 80% above the full Boltzmann equation in our tests.", "The wire is a square one along a, the best of three directions at right angles, whose walls scatter every electron diffusely. Wires in other directions may differ: in our two tests on cubic metals, they gave up to 7% more in NiAl, and about twice as much in ReO₃.", "The mean free path isn't scaled to the converged plasma energy, and its convergence with the mesh for the Fermi surface wasn't checked. With an eighth of the points on the mesh for the Fermi surface, the resistivity comes out within 1%, and the wire's differs by under 1%. The full mesh's density of states is within 3% of the converged one. The phonons' own mesh wasn't refined. The phonons were calculated directly at none of the wavevectors that would double the primitive cell, so an instability there could be missed."]}, "run_times": {"this_property": ["r²SCAN single point, 2 runs (7 atoms): 4 s (64 k-points) and 9 s (512 k-points) on 4 vCPUs.", "r²SCAN relaxation (7 atoms, 243 k-points, 4 steps): 12 s on 4 vCPUs (Intel Xeon 6975P-C).", "r²SCAN DFPT electron–phonon coupling with its ground state, Boltzmann resistivity and Eliashberg equations (7 atoms, 243 k-points, 9-point q-mesh, 4,608-point fine k- and q-mesh): 25 min on 60 vCPUs (Intel Xeon).", "Together these used 25 vCPU-hours."]}}